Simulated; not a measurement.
{"formula": "C14H21NO2S", "space_group": "P1", "property": "orbital make-up of the electronic states", "method": {"name": "r²SCAN+rVV10, with Löwdin's projections of the states", "program": "our DFT code", "known_error": "In our tests on 61 crystals, our DFT code and VASP agreed within 0.05 eV on a centre and 1 point on a share nine times in ten, but another choice of orbitals often changes a share by 10 to 60% of itself, and typically moves a centre by 0.1 eV, or by 0.3 for an early metal's d and 0.7 for a metal's p."}, "notes": ["Our DFT code projects the states on free atoms' orbitals, made orthogonal by Löwdin's method, and our own script averages over energy, so counts and shares are approximate.", "A shell's centre is the mean energy of the middle 80% of its filled states, over all its element's atoms, and its marks are the means around their 10% and 90% points. Its count includes its share of the bonds, so a formally empty shell has one too.", "Energies are from the valence-band top, and states are counted down to −12 eV. A shell may have gaps between its marks, so its centre is a mean and needn't be a level. Weight in a distant band can pull a mark far out, and the centre too.", "The shares of the highest filled and the lowest empty state are means over any states that are degenerate with them. Those within 0.3 eV can differ, since a flatter band nearby can outweigh that state.", "The rest of the states lies in shells that aren't named, such as most elements' outer s, or in no orbital, as between the atoms.", "The remaining notes are on the crystal's structure and ground state.", "In a crystal of molecules, the gap in r²SCAN+rVV10 was typically 35 to 45% narrower than by G₀W₀ in our tests."], "caution": "Some of these results are doubtful; see the notes after them.", "structure": {"cell": {"a": 6.982, "b": 10.086, "c": 10.76, "alpha": 110.33, "beta": 102.71, "gamma": 96.06}, "sites": [["C", "1a", 0, 0, 0], ["C", "1a", 0.0022, 0.0066, 0.1448], ["C", "1a", 0.0579, 0.3723, 0.8386], ["C", "1a", 0.143, 0.473, 0.992], ["C", "1a", 0.1127, 0.8948, 0.1785], ["C", "1a", 0.123, 0.1612, 0.2337], ["C", "1a", 0.2025, 0.698, 0.7728], ["C", "1a", 0.208, 0.0804, 0.0128], ["C", "1a", 0.2274, 0.8841, 0.6663], ["C", "1a", 0.278, 0.5539, 0.399], ["C", "1a", 0.2887, 0.185, 0.1651], ["C", "1a", 0.3187, 0.7945, 0.7245], ["C", "1a", 0.3351, 0.9741, 0.6224], ["C", "1a", 0.3676, 0.465, 0.4578], ["C", "1a", 0.3928, 0.6419, 0.357], ["C", "1a", 0.5223, 0.797, 0.7379], ["C", "1a", 0.5383, 0.9734, 0.6357], ["C", "1a", 0.5712, 0.4639, 0.4755], ["C", "1a", 0.5967, 0.6423, 0.3729], ["C", "1a", 0.6122, 0.3222, 0.9785], ["C", "1a", 0.632, 0.8853, 0.6934], ["C", "1a", 0.6838, 0.5531, 0.4336], ["C", "1a", 0.7147, 0.5252, 0.9076], ["C", "1a", 0.7183, 0.7347, 0.324], ["C", "1a", 0.7794, 0.3992, 0.9433], ["C", "1a", 0.7934, -0.0116, 0.165], ["C", "1a", 0.85, 0.2948, 0.8272], ["C", "1a", 0.9755, 0.4529, 0.0599], ["H", "1a", 0.0408, 0.432, 0.771], ["H", "1a", 0.0325, 0.7862, 0.1078], ["H", "1a", 0.0201, 0.2352, 0.2285], ["H", "1a", 0.045, 0.6647, 0.7136], ["H", "1a", 0.0692, 0.8843, 0.6543], ["H", "1a", 0.1508, 0.2954, 0.8015], ["H", "1a", 0.1205, 0.9028, 0.2835], ["H", "1a", 0.1198, 0.5534, 0.3864], ["H", "1a", 0.181, 0.5851, 1.0027], ["H", "1a", 0.2643, 0.6013, 0.7637], ["H", "1a", 0.1986, 0.1365, 0.9418], ["H", "1a", 0.2801, 0.4477, 0.0417], ["H", "1a", 0.266, 0.9078, 0.1693], ["H", "1a", 0.209, 0.7535, 0.8815], ["H", "1a", 0.2606, 0.0432, 0.5784], ["H", "1a", 0.3084, 1.0055, 0.986], ["H", "1a", 0.3219, 0.1422, 0.4012], ["H", "1a", 0.3239, 0.7124, 0.3121], ["H", "1a", 0.3249, 0.2974, 0.1769], ["H", "1a", 0.4262, 0.1605, 0.2163], ["H", "1a", 0.4742, 0.2835, 0.894], ["H", "1a", 0.5785, 0.4899, 0.8223], ["H", "1a", 0.5951, 0.7268, 0.7813], ["H", "1a", 0.5794, 0.3947, 0.0703], ["H", "1a", 0.5805, 0.2887, 0.6819], ["H", "1a", 0.6419, 0.3935, 0.5196], ["H", "1a", 0.6547, 0.2292, 0.9997], ["H", "1a", 0.6493, 0.8247, 0.3167], ["H", "1a", 0.683, 0.6038, 0.9965], ["H", "1a", 0.7079, 0.8788, 0.103], ["H", "1a", 0.731, 0.6716, 0.2214], ["H", "1a", 0.7891, 0.8852, 0.7014], ["H", "1a", 0.7101, 0.0632, 0.1341], ["H", "1a", 0.8318, 0.5808, 0.88], ["H", "1a", 0.842, 0.5517, 0.4478], ["H", "1a", 0.8015, 0.0108, 0.2731], ["H", "1a", 0.87, 0.7786, 0.3925], ["H", "1a", 0.8645, 0.1983, 0.851], ["H", "1a", 0.8838, 0.0553, 0.9673], ["H", "1a", 0.9715, 0.5509, 0.1442], ["H", "1a", 0.9969, 0.3702, 0.1031], ["H", "1a", 0.9612, 0.8891, 0.9242], ["O", "1a", 0.023, 0.3783, 0.4861], ["O", "1a", 0.3273, 0.3332, 0.6239], ["O", "1a", 0.5575, 0.0806, 0.4506], ["O", "1a", 0.8739, 0.0493, 0.5888], ["N", "1a", 0.1962, 0.183, 0.379], ["N", "1a", 0.7107, 0.2507, 0.6897], ["S", "1a", 0.2174, 0.3412, 0.4966], ["S", "1a", 0.6798, 0.0867, 0.5807]], "relaxed_in": "r²SCAN+rVV10", "starting_structure": "a measured one from the Crystallography Open Database"}, "values": {"filled_shells": {"C 2p": {"electrons_per_atom": 3.0, "centre_eV": -4.11, "lower_mark_eV": -8.3, "upper_mark_eV": -1.2}, "H 1s": {"electrons_per_atom": 0.7, "centre_eV": -4.87, "lower_mark_eV": -10.1, "upper_mark_eV": -2.0}, "O 2p": {"electrons_per_atom": 4.8, "centre_eV": -3.15, "lower_mark_eV": -6.7, "upper_mark_eV": -1.6}, "N 2p": {"electrons_per_atom": 3.9, "centre_eV": -4.39, "lower_mark_eV": -9.3, "upper_mark_eV": -0.2}, "S 3p": {"electrons_per_atom": 1.5, "centre_eV": -6.9, "lower_mark_eV": -9.4, "upper_mark_eV": -3.7}}, "shares_within_0.3_eV_of_the_valence_band_top_percent": {"C 2p": 56, "N 2p": 32, "H 1s": 5, "O 2p": 4, "the rest": 2}, "shares_within_0.3_eV_of_the_conduction_band_bottom_percent": {"C 2p": 79, "H 1s": 4, "S 3p": 4, "N 2p": 3, "O 2p": 3, "the rest": 7}, "shares_of_the_highest_filled_state_percent": {"C 2p": 61, "N 2p": 27, "O 2p": 5, "H 1s": 5, "the rest": 2}, "shares_of_the_lowest_empty_state_percent": {"C 2p": 77, "H 1s": 5, "S 3p": 4, "N 2p": 3, "O 2p": 2, "the rest": 8}}, "ground_state": {"method": "r²SCAN+rVV10", "program": "our DFT code", "energy_above_hull_meV_per_atom": 135, "magnetic_order": "none"}, "notes_on_the_results": {"notes": ["What a shell has below the lowest energy that is counted, as in the 2s bands of N, O and F, is left out, so its count can be short. That limit may run through a band here, so the marks and centres of H 1s may depend on it.", "The remaining notes are on the crystal's structure and ground state.", "The crystal's relaxation moved far from the starting structure.", "Its volume ends 9% smaller than in the measured structure from which it began. The calculation leaves out thermal and zero-point expansion."]}, "run_times": {"this_property": ["Our DFT code, r²SCAN+rVV10 single point with density of states (78 atoms, 36 k-points, 324-point k-mesh for the density of states): 8.8 min on 16 vCPUs (Intel Xeon)."]}}